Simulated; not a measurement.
{"formula": "Ba2HfSe2S2", "space_group": "I4/mmm", "property": "point defect", "of": {"defect": "Se on S's site"}, "method": {"name": "r²SCAN+rVV10 supercell at one k-point, searched from several starting structures in PBEsol, corrected for its size, and set against HSE06's band edges", "program": "VASP 6.6.1, with our DFT code for the band edges and the permittivity, and pydefect 0.10.1 for the correction"}, "notes": ["Charges from +2 to −2 were calculated, in a supercell of 56 atoms whose images lie 9.9 Å apart. There, at one mean-value k-point, away from Γ, VASP relaxed 14 defect structures with PBEsol, and then, with r²SCAN+rVV10, the best at each charge that the defect held. A relaxation stops, often at its first step in the second functional, once it is predicted to gain under 4 meV more in the first or 8 meV in the second, and that gain is counted. One that runs out of steps may have up to 50 meV left. The size correction (after Kumagai and Oba) uses a static permittivity of 17 to 30 by axis.", "An electron that might trap itself beside it wasn't sought. Only the nearest neighbours are listed, so longer bonds may be left out.", "The remaining notes are on the crystal's structure and ground state.", "With spin–orbit coupling a gap in r²SCAN+rVV10 is usually too narrow, so it needn't be nearer the real one than the gap without."], "caution": "Some of these results are doubtful; see the notes after them.", "structure": {"cell": {"a": 4.939, "c": 16.352}, "sites": [["Ba", "4e", 0, 0, 0.3611], ["Hf", "2a", 0, 0, 0], ["Se", "4e", 0, 0, 0.1644], ["S", "4c", 0, 0.5, 0]], "relaxed_in": "r²SCAN+rVV10", "starting_structure": "a calculated one from the Alexandria database"}, "values": {"host_band_gap_eV": 1.41, "stable_charges": [0], "further_charges_may_be_stable": true, "transition_levels": [], "formation_energy_with_fermi_level_at_valence_band_top_eV": {"0": 0.3}, "formation_energy_with_fermi_level_in_mid_gap_eV": 0.3, "growth_for_these_energies": {"favours_the_defect": "most", "chemical_potentials_from_elements_at_0_K_eV": {"Se": -0.1, "S": -0.58}, "in_equilibrium_with": ["solid Ba₄HfSe₆ from our own calculations", "solid BaHfSe₃ from our own calculations"]}, "opposite_growth": {"chemical_potentials_from_elements_at_0_K_eV": {"Se": -0.1, "S": -0.25}, "in_equilibrium_with": ["solid BaHfS₃ from the Materials Project", "solid Ba₄HfS₆ (structure by analogy)"], "adds_to_formation_energy_eV": 0.33}}, "ground_state": {"method": "r²SCAN+rVV10", "program": "our DFT code", "energy_above_hull_meV_per_atom": 0, "magnetic_order": "none"}, "notes_on_the_results": {"notes": ["Aligned by the mean electrostatic potential, HSE06's valence-band top lies 0.30 eV below r²SCAN+rVV10's, and its conduction-band bottom 0.11 eV above r²SCAN+rVV10's, whose gap is 0.99 eV with the supercell's settings. These values leave out spin–orbit coupling, which narrows the ground state's gap by 0.11 eV. Unless it is said below, a deep level stays put while those edges move, so its depth changes by that edge's shift.", "At a charge of 0, it has 2 Hf at 2.53 Å and 4 Ba at 3.37 to 3.40 Å, where S had 2 Hf at 2.47 Å and 4 Ba at 3.36 Å. At a charge of +2, it has 1 Se at 2.46 Å, 2 Hf at 2.59 to 2.67 Å and 2 Ba at 3.37 to 3.44 Å, where S had 2 Hf at 2.47 Å and 4 Ba at 3.36 Å (of which 2 Ba are now 3.68 to 3.76 Å away), and lies 0.4 Å off the site, and one Se atom has moved 0.9 Å towards the defect's site. At a charge of +1 the defect has the localised hole. It is shared by two Se, which close from 3.67 to 3.29 Å and hold 38% and 28% of its orbital.", "The following capture's numbers are only for information, and aren't settled, since the energy of one of its two charges isn't. At a charge of +1 the defect can capture an electron from the conduction-band bottom, which frees 1.21 eV. The atoms then move, by 5.1 amu^½ Å in mass-weighted distance, and give 0.57 eV to phonons, so the emission peaks at 0.64 eV. Of that relaxation, 0.17 eV is the correction for the cell's size, mostly for the ions' polarisation beyond it. The motion and its forces are only those within the cell. By the forces that set off that motion, the phonons' mean energy is 18 meV, and so the Huang–Rhys factor is 32. That makes the band 0.24 eV wide at half its height in the cold, and 0.41 eV at 300 K. The two states' parabolas cross 0.18 eV up, which is the classical barrier to capture without light. Any error in HSE06's gap passes into these energies.", "At a charge of +1 no opposite charge draws the hole, and the perfect crystal may trap one about as deeply, as it did in about half of our other such cases. So that charge's energy and levels aren't settled. Whether a charge more positive than 0 is stable isn't known, since that turns on an energy that this method can't give.", "These numbers aren't settled, and are only for information. With the Fermi level at the valence-band top, the formation energy came out at 0.08 eV at a charge of +2 and 0.10 eV at +1. A localised carrier's energy is from an orbital of the distorted cell without it, and moves with its band edge from r²SCAN to HSE06. Counted from the valence-band top, the runs put the level (+2/+1) at 0.02 eV and the level (+1/0) at 0.20 eV.", "The remaining notes are on the crystal's structure and ground state.", "At its size, the gap in r²SCAN+rVV10 is typically 20 to 40% too narrow, by our tests, and can be under half the real one."], "on_the_method": {"known_error": "This sort of defect wasn't checked systematically, but donors' levels deeper than 0.1 eV were 0.4 eV from measured ones on average, and anion vacancies' 0.6 eV; formation energies were 0.5 eV off for Schottky and Frenkel pairs, nearly all in halides, and a like calculation of neutral oxygen vacancies was 0.8 eV off."}}, "run_times": {"this_property": ["Our DFT code, r²SCAN single point, 2 runs (7 atoms): 9 s (75 k-points) and 11 s (243 k-points) on 4 vCPUs (AMD EPYC).", "Our DFT code, r²SCAN single point with band energies, 2 runs (7 atoms, 147 k-points): 10 s (bands at 7 k-points) and 16 s (bands at 65 k-points) on 4 vCPUs (AMD EPYC).", "Our DFT code, HSE06 single point with band energies (7 atoms, 72 k-points, bands at 1 k-point): 33 s on 16 vCPUs (AMD EPYC).", "Our DFT code, r²SCAN single point with band energies (7 atoms, 147 k-points, bands at 4 k-points): 15 s on 4 vCPUs (Intel Xeon).", "Our DFT code, r²SCAN DFPT Γ-point phonons, permittivity and Born charges with their ground state (7 atoms, 147 k-points, further k-points of its own for the field's response): 24 s on 16 vCPUs (AMD EPYC).", "pydefect, finite-size charge corrections, 20 runs: 2 to 6 s each on 4 vCPUs, summing to 60 s.", "Its runs, timed or not, include those on the perfect crystal, and any on an element, but not those behind its hull of competing phases."]}}